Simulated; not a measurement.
{"formula": "Ba4RhO2", "space_group": "Cmcm", "property": "electric field gradients and quadrupole couplings", "method": {"name": "r²SCAN+rVV10", "program": "dft", "known_error": "In our tests on 74 crystals, 83 quadrupole couplings of various elements lay typically 10% from the measured ones, and within 25% four times in five, though small ones can be far off."}, "notes": ["The gradients are for atoms at rest. Vzz is the tensor's principal value of largest size. A coupling is the size of eQVzz/h, for the isotope's tabulated quadrupole moment Q (Stone, IAEA, INDC(NDS)-0833, 2021). A site's number counts its element's sites in the structure's order."], "caution": "Some of these results are doubtful; see the notes after them.", "values": {"sites": {"Ba1": {"Vzz_1e21_V_per_m2": 19.7, "asymmetry": 0.44, "isotope": "137Ba", "quadrupole_coupling_size_MHz": 112, "highest_NQR_line_MHz": 58.0}, "Ba2": {"Vzz_1e21_V_per_m2": -23.6, "asymmetry": 0.4, "isotope": "137Ba", "quadrupole_coupling_size_MHz": 134, "highest_NQR_line_MHz": 69.0}, "Ba3": {"Vzz_1e21_V_per_m2": 3.56, "asymmetry": 0.82, "isotope": "137Ba", "quadrupole_coupling_size_MHz": 20.3, "highest_NQR_line_MHz": 11.2}, "Rh": {"Vzz_1e21_V_per_m2": -2.98, "asymmetry": 0.35}, "O": {"Vzz_1e21_V_per_m2": -1.32, "asymmetry": 0.71, "Vzz_axis": "towards a neighbouring Ba", "isotope": "17O", "quadrupole_coupling_size_MHz": 0.82, "highest_NQR_line_MHz": 0.227}}}, "structure": {"cell": {"a": 4.1, "b": 13.259, "c": 13.271}, "sites": [["Ba", "4a", 0, 0, 0], ["Ba", "4c", 0, 0.4358, 0.25], ["Ba", "8f", 0, 0.2756, 0.6124], ["Rh", "4c", 0, 0.1011, 0.25], ["O", "8f", 0, 0.3692, 0.054]], "relaxed_in": "r²SCAN+rVV10", "starting_structure": "a calculated one from the Alexandria database"}, "ground_state": {"method": "r²SCAN+rVV10", "program": "dft", "energy_above_hull_meV_per_atom": 92, "magnetic_order": "none"}, "notes_on_the_results": {"notes": ["By Löwdin's projections, O's p orbital along the axis of Vzz holds 1.66 electrons, and the two across it 1.65 each on average. These counts move charge from anions to cations, so they compare only between sites with like neighbours, and to about 0.03 electron. In our tests an imbalance of under 0.2 electron followed the gradient poorly.", "At Ba1, Ba2, Ba3 and Rh, a coarser mesh of k-points may change the gradient by up to a quarter, or by 0.04 × 10²¹ V/m² where it is small.", "Where the asymmetry is near 1, Vzz's sign and axis say little."]}, "run_times": {"this_property": ["r²SCAN+rVV10 single point with electric field gradients, 2 runs (14 atoms): 15 s (288 k-points) and 23 s (576 k-points) on 16 vCPUs.", "r²SCAN+rVV10 single point (14 atoms, 288 k-points): 18 s on 16 vCPUs (AMD EPYC).", "Together these used 15 vCPU-minutes."]}}